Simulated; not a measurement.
{"property": "structure and energy of a dislocation's core", "host": "Au", "host_structure": "fcc", "dislocation": "1/2⟨110⟩ 60° dislocation", "burgers_vector": "1/2⟨110⟩, 2.89 Å long", "line": "⟨110⟩", "glide_plane": "{111}", "series": "The 1/2⟨110⟩ 60° dislocation by host and by form, and the dislocations of Au.", "cell": "A periodic cell of 210 atoms, 2.9 Å long along the line, has two straight dislocations of opposite sign. Each lies 22 Å from the nearest other, and the cell was strained to cancel its mean normal stresses across the line, which leaves shear stresses of up to 0.4 GPa. Like dislocations repeat every 44 Å on a glide plane, which makes a split or spread core narrower than a lone one.", "method": "Plane-wave PAW DFT, at 0 K, with no vibrations or spin–orbit coupling. Every run has a cutoff of 330 eV (the middle of its fade, and below the program's default for many elements), with the DFT code's larger frozen core for Au, and Gaussian smearing of 0.25 eV. PBEsol relaxed the structures, at its own lattice. The values in r²SCAN and RPBE are single points on those, scaled to each one's own volume. Each supercell's energy follows the DFT code's search for lower electronic states, magnetic ones included. Forces are under 0.005 eV/Å on a 1×1×6 k-mesh that is shifted by a quarter step. The final energies are on nine shifted meshes, of 1×1×14 in PBEsol, r²SCAN and RPBE. Their mean stands for one with 3×3 points across the line, and twice as many along it as each has.", "search": "Classical potentials, fitted to other crystals of this sort or to this one, relaxed 60 starts from elasticity, some after heating. DFT relaxed 2 of their lowest results. Only neutral cells of this period were tried.", "definition": "Energies are for each Å of one dislocation, as the mean of the two. The excess is over the same atoms in the perfect crystal, and depends on this cell. The core's energy is that less the array's anisotropic elastic energy, for unsplit dislocations with a core radius of b. So it includes the splitting, whose width this cell sets. The excess volume is the cell's over the crystal's for the same atoms, at the crystal's length along the line. It includes the change that would cancel the final meshes' mean normal stresses across the line, by linear elasticity.", "known_errors": "Three cores were compared with electron micrographs, within a check that failed on semiconductors. r²SCAN makes Al's Lomer core compact, as seen. In PBEsol, Ti's prismatic edge is 7% too narrow, and the partials of Al's 60° dislocation are 24% too far apart (18–36% by other fits, with 30% allowed). Energies, bond lengths and all other cores, including every bcc one, are unchecked. In 8 split or spread cores, a cell with about a third fewer atoms raised the core's energy by 0.02 eV/Å (13%) on average, so a lone dislocation's is probably much lower, as the cell squeezes the splitting. Those tests of size had coarser k-meshes. The structure and its widths are from the relaxation's coarse mesh. In 58 tests of r²SCAN, PBEsol and RPBE on small cells, these settings gave forces within 0.5% of those at 600 eV with the default cores.", "doubts": ["Some of these results are doubtful; see the notes after them."], "excess_energy_eV_per_ang": {"PBEsol": 0.357, "r²SCAN": 0.288, "RPBE": 0.25}, "agreement": "They span 0.107 eV/Å, or 36% of their mean size.", "in_PBEsol": {"core_energy_eV_per_ang": 0.062, "elastic_energy_eV_per_ang": 0.295, "prefactor_K_eV_per_ang": 0.157, "excess_volume_ang3_per_ang": 2.5, "crystal": {"lattice_ang": {"a": 4.083}, "stiffness_GPa": {"C11": 192, "C12": 165, "C44": 34}}}, "structure_in_PBEsol": {"about": "z is along the line, and y normal to {111}. The atoms nearest to a core are given as element, x, y and z in Å from its middle, and Löwdin charge in e (less the cell's mean).", "cell_ang": [[43.94, 0.0, -0.72], [1.24, 28.3, 0.71], [0.0, 0.0, 2.89]], "one of the two cores": {"atoms_unlike_the_crystal's_by_common_neighbour_analysis_in_2.89_ang_of_line": {"hcp": 7, "other": 5}, "least_and_greatest_Voronoi_volume_percent_over_the_crystal's": [-1.3, 4.7], "x_ang_at_which_the_edge_component's_slip_reaches_10_25_50_75_and_90_percent": [-12.0, -7.1, -1.3, 5.6, 10.9], "atoms": ["Au -0.46 -0.26 1.52 0.00", "Au 1.94 -0.21 0.03 0.00", "Au -2.84 -0.30 0.11 0.00", "Au 4.35 -0.19 1.38 0.00", "Au -5.21 -0.29 1.58 0.00", "Au 6.76 -0.17 2.68 0.00", "Au -7.59 -0.22 0.17 0.00", "Au 0.09 2.14 0.12 -0.01", "Au -2.55 2.12 1.58 -0.01", "Au 2.72 2.18 1.59 -0.01", "Au 9.20 -0.07 1.08 0.00", "Au -9.99 -0.12 1.64 0.00", "Au -5.20 2.14 0.17 -0.01", "Au 5.34 2.23 0.32 -0.01", "Au 0.34 -2.68 2.86 0.00", "Au 2.76 -2.63 1.37 0.00", "Au -2.08 -2.72 1.46 0.00", "Au 5.20 -2.60 2.74 0.00", "Au 11.65 0.02 2.42 0.00", "Au -4.51 -2.72 0.06 0.00", "Au -7.84 2.20 1.65 -0.01", "Au 8.00 2.28 2.11 -0.01", "Au -12.42 -0.02 0.22 0.00", "Au 7.65 -2.54 1.20 0.00", "Au -6.93 -2.67 1.54 0.00", "Au -10.45 2.28 0.25 0.00", "Au -9.36 -2.57 0.12 0.00", "Au 10.09 -2.43 2.55 0.00", "Au 14.12 0.09 0.93 0.00", "Au 10.60 2.35 0.80 0.00", "Au -14.89 0.07 1.68 0.00", "Au -11.78 -2.46 1.59 0.00", "Au 12.54 -2.34 1.02 0.00", "Au -13.03 2.37 1.72 0.00", "Au 13.15 2.42 2.30 0.00", "Au 16.60 0.14 2.36 0.00", "Au -14.21 -2.35 0.16 0.00", "Au -17.37 0.13 0.24 0.00", "Au 15.00 -2.28 2.40 0.00", "Au -0.84 4.43 1.64 0.00"]}}, "notes_on_the_results": {"doubts": ["Its shear moduli moved by 10 to 20% between the two finest k-meshes tried, and K and the core's energy rest on them."]}, "run_times": ["PBEsol relaxations of a clean dipole's atoms and cell, in the DFT code, 2 runs (210 atoms): 88 to 126 s each on one H200.", "PBEsol single point of a clean dipole, with a search for lower electronic states, in the DFT code, 7 runs (210 atoms): 41 to 48 s each on one H100.", "PBEsol single point of a clean dipole, with a search for lower electronic states, in the DFT code, 2 runs (210 atoms): 458 to 471 s each on 60 vCPUs (AMD EPYC).", "r²SCAN single point of a clean dipole, with a search for lower electronic states, in the DFT code, which lacked memory, which ended unfinished, 3 runs: 776 to 1,974 s each on 60 vCPUs (AMD EPYC).", "r²SCAN single point of a clean dipole, with a search for lower electronic states, in the DFT code, 9 runs (210 atoms): 58 to 66 s each on one H100.", "RPBE single point of a clean dipole, with a search for lower electronic states, in the DFT code, 9 runs (210 atoms): 38 to 45 s each on one H100."]}